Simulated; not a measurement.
{"formula": "BiCrTeO6", "space_group": "P-31c", "property": "refractive index and optical absorption", "method": {"name": "r²SCAN+U by independent particles, moved to HSE06's gap, without excitons, local fields, phonons or spin–orbit coupling", "program": "dft", "known_error": "We have no test on magnets, and in our tests on 54 other crystals with direct gaps over 1.2 eV, it missed the refractive index measured below the gap by 3% on average."}, "notes": ["In a magnet one shift for all transitions is crude, and those within an ion's own shell, which colour many such crystals, are missing. If p, d or f levels of Bi and Te form a band edge, spin–orbit coupling mixes them, which can brighten a weak or forbidden transition, though not one that parity forbids, and can shrink the spread between polarisations.", "Spin–orbit coupling, which is left out, narrows the band gap by an estimated 0.26 eV, and may move the onsets by as much.", "The onsets share the error of HSE06's gap. In our tests on 44 magnetic insulators of 3d metals, HSE06 missed the measured gap, mostly an edge of absorption, by 0.7 eV on average, and was usually too wide.", "The remaining notes are on the crystal's structure and ground state.", "In our tests on oxides, the gap in r²SCAN with a U missed measured ones by 0.5 eV on average, and was about as often too wide as too narrow.", "With spin–orbit coupling a gap in r²SCAN+U is usually too narrow, so it needn't be nearer the real one than the gap without.", "r²SCAN+U can choose the wrong magnetic order, or give one to a crystal that really has none."], "caution": "Some of these results are doubtful; see the notes after them.", "values": {"refractive_index_at_long_wavelengths": 2.15, "electronic_permittivity": 4.61, "refractive_index_at_589_nm": 2.21, "refractive_index_at_589_nm_by_polarisation": {"across c": 2.23, "along c": 2.18}, "birefringence_at_long_wavelengths": 0.042, "birefringence_at_589_nm": 0.045, "abbe_number": 24, "onset_of_direct_absorption_at_1_per_μm_eV": 3.78, "onset_above_band_gap_eV": 0.11, "onset_of_direct_absorption_at_10_per_μm_eV": 4.53, "direct_absorption_at_589_nm_per_μm": 0, "efficiency_of_an_ideal_solar_cell_0.5_μm_thick_by_direct_absorption_percent": 0.4}, "structure": {"cell": {"a": 5.179, "c": 9.972}, "sites": [["Bi", "2b", 0, 0, 0], ["Cr", "2c", "1/3", "2/3", 0.25], ["Te", "2d", "2/3", "1/3", 0.25], ["O", "12i", 0.008, 0.3732, 0.6426]], "relaxed_in": "r²SCAN+U (U = 1 eV on Cr)", "starting_structure": "a calculated one from the Materials Project"}, "ground_state": {"method": "r²SCAN+U", "program": "dft", "energy_above_hull_meV_per_atom": 0, "magnetic_order": "antiferromagnetic"}, "notes_on_the_results": {"notes": ["Every transition is moved up by 1.05 eV, which makes the least direct gap 3.68 eV, as in HSE06. That is also its band gap, to within 0.02 eV.", "The transition across r²SCAN+U's least direct gap is weak: its Kane energy 2|p|²/m is 0.05 eV, as a mean over polarisations (0.07 across c and 0.00 along c). The first transition at that point whose mean Kane energy is 1 eV or more lies 2.34 eV higher.", "Some polarisation reaches 1 per μm at 3.73 eV, and at 3.96 eV all of them do, a spread of 0.22 eV. By axis, it is first reached at 3.75 eV across c and 3.95 eV along c.", "Up to 11 eV, the mean ε₂, smoothed, has a peak of 7.3 at 6.5 eV.", "The order of its spins splits polarisations that the given structure makes alike, so the spread of the onsets is unsure, and the birefringence may owe something to that order.", "The remaining notes are on the crystal's structure and ground state.", "The ground state's band edges weren't searched for again with spin–orbit coupling, so its gap with that may be too wide."]}, "run_times": {"this_property": ["HSE06 single point with band energies (36 atoms, 16 k-points, bands at 7 k-points, spin-polarised): 2.2 min on 16 vCPUs (AMD EPYC).", "r²SCAN+U single point with independent-particle optics, 2 runs (36 atoms, 128 k-points, spin-polarised): 74 s (1 k-point for the optics, 75 empty bands) and 1.8 h (122 empty bands) on 16 vCPUs (AMD EPYC).", "Together these used 29 vCPU-hours."]}}